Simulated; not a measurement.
{"property": "energy of a planar fault", "host": "InN", "host_structure": "wurtzite", "fault": "I2 stacking fault on (0 0 0 1)", "condition": "10×10²⁰ free holes per cm³", "series": ["The I2 stacking fault on (0 0 0 1) in wurtzite InN, by free carriers"], "definition": "The energy is the excess over the perfect crystal, for each unit of the fault's area. The carriers have a uniform background of opposite charge in place of dopants, in the neutral crystal's lattice. The smearing weakens their binding, and a deep level can draw only on the carriers of this short cell.", "method": "r²SCAN, with plane waves and PAW, in a periodic cell of 36 atoms with no vacuum, and one fault in its 52 Å. The stacking defines the structure, so none was searched for. The atoms and the cell relaxed along the normal, keeping the threefold symmetry. The plane waves faded out smoothly about a cutoff of 510 eV, with Gaussian smearing of 0.1 eV, and energies are taken to zero width. It was relaxed on 14×14×1 (generalised) k-points, and its energy is on 29×29×2 (generalised). The DFT code's search for lower electronic states ran on each final structure, and included magnetic ones. HSE06, PBEsol and LDA repeated it as single points on r²SCAN's structures, at 480, 480 and 480 eV. The structures were scaled by 0.998 for PBEsol and 0.988 for LDA, which brings the pure host to that functional's own volume. HSE06 took the coarser mesh, and its energies add r²SCAN's change from that to the finer one. There is no spin–orbit coupling, and no vibration or temperature. Neighbours are listed out to 2.64 Å, or to 1.22 times the nearest one's distance if that is more.", "known_errors": "Against measured intrinsic, I2 and single Shockley faults in 20 semiconductors, the median error was 10% (6 mJ/m²) in r²SCAN, 11% in HSE06, 18% in PBEsol and 29% in LDA. r²SCAN missed by a factor of 1.7 to 4.6 in ZnO, where it was low, and in GaN, InN, BeO, ZnS and ZnSe, where it was high. Other stackings' energies weren't checked. Cells half as long again moved 14 faults' energies by 1.2 mJ/m² (0.5%) on average, and at most by 9 (2.5%). The effect of strain or of carriers hasn't been checked against measurements.", "fault_energy_mJ_per_m2": {"r2SCAN": 81.7, "HSE06": 97.8, "PBEsol": 66.8, "LDA": 66.8}, "agreement": "The methods agree on the sign. They span 31, or 40% of their mean size.", "at_the_fault_r2SCAN": {"energy_for_each_cell_of_the_plane_meV": 55.6, "area_of_that_cell_ang2": 10.9, "on_the_coarser_mesh_mJ_per_m2": 81.5, "expansion_along_the_normal_ang": 0.036, "layers_by_cubic_or_hexagonal_stacking": "hhhhhhhhcchhhhhhhh", "nearest_inequivalent_atoms": [{"element": "In", "height_ang": -5.39, "stacking": "hexagonal", "neighbours_ang": "4 N at 2.164", "bader_charge_e": 1.56}, {"element": "N", "height_ang": -3.23, "stacking": "hexagonal", "neighbours_ang": "4 In at 2.165", "bader_charge_e": -1.52}, {"element": "In", "height_ang": -2.52, "stacking": "cubic", "neighbours_ang": "3 N at 2.165, 1 N at 2.171", "bader_charge_e": 1.56}, {"element": "N", "height_ang": -0.35, "stacking": "cubic", "neighbours_ang": "4 In at 2.168", "bader_charge_e": -1.51}, {"element": "In", "height_ang": 0.35, "stacking": "cubic", "neighbours_ang": "4 N at 2.168", "bader_charge_e": 1.54}, {"element": "N", "height_ang": 2.52, "stacking": "cubic", "neighbours_ang": "3 In at 2.165, 1 In at 2.171", "bader_charge_e": -1.52}, {"element": "In", "height_ang": 3.23, "stacking": "hexagonal", "neighbours_ang": "4 N at 2.165", "bader_charge_e": 1.55}, {"element": "N", "height_ang": 5.39, "stacking": "hexagonal", "neighbours_ang": "3 In at 2.162, 1 In at 2.167", "bader_charge_e": -1.53}]}, "perfect_crystal_r2SCAN": {"space_group": "P6_3mc (186)", "unstrained_cell_to_which_the_indices_refer": {"a_ang": 3.548, "b_ang": 3.548, "c_ang": 5.722, "alpha": 90.0, "beta": 90.0, "gamma": 120.0}, "bulk_modulus_at_fixed_shape_and_sites_GPa": 140, "unstrained_gap_eV": 0.08, "atoms": [{"element": "N", "neighbours_ang": "3 In at 2.162, 1 In at 2.170", "bader_charge_e": -1.53}, {"element": "In", "neighbours_ang": "3 N at 2.162, 1 N at 2.170", "bader_charge_e": 1.56}]}, "structure_r2SCAN": {"space_group": "R3m (160)", "cell_ang": [[3.548, 0.0, 0.0], [1.774, 3.072, 0.0], [-1.774, -1.024, 51.535]], "atoms_ang": ["In 0.000 0.000 -0.018", "N 0.000 0.000 2.152", "In 3.548 2.048 2.843", "N 3.548 2.048 5.013", "In 0.000 0.000 5.704", "N 0.000 0.000 7.874", "In 3.548 2.048 8.565", "N 3.548 2.048 10.735", "In 0.000 0.000 11.426", "N 0.000 0.000 13.596", "In 3.548 2.048 14.287", "N 3.548 2.048 16.457", "In 0.000 0.000 17.149", "N 0.000 0.000 19.318", "In 3.548 2.048 20.012", "N 3.548 2.048 22.179", "In 0.000 0.000 22.879", "N 0.000 0.000 25.050", "In 1.774 1.024 25.757", "N 1.774 1.024 27.928", "In 3.548 2.048 28.629", "N 3.548 2.048 30.796", "In 1.774 1.024 31.490", "N 1.774 1.024 33.658", "In 3.548 2.048 34.351", "N 3.548 2.048 36.520", "In 1.774 1.024 37.212", "N 1.774 1.024 39.381", "In 3.548 2.048 40.073", "N 3.548 2.048 42.243", "In 1.774 1.024 42.934", "N 1.774 1.024 45.104", "In 3.548 2.048 45.795", "N 3.548 2.048 47.965", "In 1.774 1.024 48.656", "N 1.774 1.024 50.826"]}, "notes_on_the_results": {"doubts": ["In HSE06 the DFT code warned of excitonic_instability. That is a numerical caution on a cell with little or no gap, and not a finding."]}, "run_times": ["r²SCAN relaxation of the perfect crystal, in the DFT code (4 atoms): 14 s on 8 vCPUs (AMD EPYC).", "r²SCAN relaxation of a fault, with single points of it and of the perfect crystal, in the DFT code (36 atoms): 1,382 s on 16 vCPUs (Intel Xeon 6975P-C).", "HSE06 single points on r²SCAN's structures, in the DFT code (36 atoms): 48 s on one H100.", "PBEsol search for the perfect crystal's volume, in the DFT code (4 atoms): 5 s on 8 vCPUs (AMD EPYC).", "PBEsol single points on r²SCAN's structures, in the DFT code (36 atoms): 448 s on 16 vCPUs (Intel Xeon).", "LDA search for the perfect crystal's volume, in the DFT code (4 atoms): 6 s on 8 vCPUs (AMD EPYC).", "LDA single points on r²SCAN's structures, in the DFT code (36 atoms): 290 s on 32 vCPUs (AMD EPYC 9755)."]}